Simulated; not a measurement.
{"formula": "AtCl3", "space_group": "Cmc2_1", "property": "spin–orbit splittings at the band edges", "method": {"name": "r²SCAN with spin–orbit coupling", "program": "dft", "known_error": "In our tests on 11 semiconductors with no atom heavier than tellurium, r²SCAN's split-off energies were typically 5% under the measured ones (in Carrier and Wei, arXiv:cond-mat/0403409), while its gaps are usually too narrow, and its spin splittings have had only one test against measurement (Sakano et al., arXiv:1205.3005)."}, "notes": ["The bands, and so the gap, were made self-consistent with spin–orbit coupling, with no atom moved.", "The ground state's gap with the coupling is from another run, whose band edges were sought in another way.", "Coordinates of k are in the reciprocal axes of the conventional cell.", "The remaining notes are on the crystal's structure and ground state.", "Nearly all the compounds of At from which the hull is built are copies of like elements' compounds, so a missing competing phase is likelier than usual.", "Spin–orbit coupling, left out unless a result names it, is strong in At. In our r²SCAN tests it raised four astatides' formation energies by 0.2 eV per At atom, lowered KAtF₄'s by as much, and narrowed the astatides' gaps by up to 0.9 eV.", "The gap of a halide in r²SCAN+rVV10 is typically 25 to 35% too narrow, by our tests."], "structure": {"cell": {"a": 6.51, "b": 9.624, "c": 7.828}, "sites": [["At", "4a", 0, 0.1662, 0], ["Cl", "4a", 0, 0.0889, 0.3413], ["Cl", "4a", 0, 0.2672, 0.7112], ["Cl", "4a", 0, 0.4017, 0.1281]], "relaxed_in": "r²SCAN+rVV10", "starting_structure": "a guess, made by putting other elements into another crystal's structure, with its cell estimated from like compounds, by learned potentials and a fit to DFT's volumes"}, "values": {"r²SCAN_gap_without_the_coupling_eV": 1.58, "r²SCAN_gap_with_the_coupling_eV": 1.62, "valence_top_at": "near k = (0.11, 0.99, 0)", "conduction_bottom_at": "near k = (0.47, 0, 0)", "valence_spin_splitting_meV": 110, "valence_spin_splitting_coefficient_α_eV_Å": 0.5, "conduction_spin_splitting_meV": 510}, "ground_state": {"method": "r²SCAN+rVV10", "program": "dft", "energy_above_hull_meV_per_atom": 24, "magnetic_order": "none"}, "notes_on_the_results": {"notes": ["Without the coupling, neither edge is a threefold level that lies clear of the other bands, so no split-off energy is given.", "Spins at the valence edge: the band's two branches lie 106 meV apart. The edge lies 0.111 Å⁻¹ from the zone-boundary point k = (0, 1, 0), where time reversal makes them meet, and 28 meV higher than the band there. Near that point they part by 2αk, with a linear coefficient α of 0.50 eV Å along [1 0 0], 0.24 along [0 1 0], and next to nothing at right angles to both. The spins mix Rashba's pattern with Dresselhaus's. Their component along any one axis makes up at most 89% of their squared length, with each direction of k weighted by its splitting squared. But the spin–orbit field that splits the branches keeps less to one axis than the spins do, since they follow it more fully along some axes than along others. The field's share, which is the largest α² over the sum of α² along α's three principal axes, is 81%, and counts as the overall share. Rashba's pattern makes up 81% of the spins' squared length, with the same weights.", "Spins at the conduction edge: the band's two branches lie 511 meV apart, with their spins along [0 1 0]. The edge is a valley away from the k-points at which time reversal makes them meet, so it has no linear coefficient. Of such points the band comes nearest to the edge at Γ, 238 meV higher, near which its branches part by 2αk, with α of 0.91 eV Å along [1 0 0], 0.37 along [0 1 0], and next to nothing at right angles to both.", "The remaining notes are on the crystal's structure and ground state.", "The crystal lies 24 meV per atom above another structure of this formula, one built by analogy with a form of ICl₃, in space group P-1, made of separate At₂Cl₆ molecules."]}, "run_times": {"this_property": ["r²SCAN single point, 2 runs (8 atoms): 5 s (48 k-points) and 10 s (144 k-points) on 4 vCPUs (AMD EPYC).", "r²SCAN single point with band energies, 2 runs (8 atoms, 48 k-points): 9 s (bands at 23 k-points) and 20 s (bands at 63 k-points) on 4 vCPUs (AMD EPYC).", "r²SCAN+SOC single point with band energies (8 atoms, 48 k-points, with a search for the band edges over many further k-points): 99 s on 16 vCPUs (AMD EPYC).", "Together these used 29 vCPU-minutes."]}}